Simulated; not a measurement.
{"formula": "Rb2CrAgH6", "space_group": "P-3m1", "property": "Bader charges", "method": {"name": "r²SCAN, with Bader's analysis of the density", "program": "our DFT code", "known_error": "In our tests on over 100 crystals, our DFT code's and VASP's mean charges of an element differed by 0.01 e in the median, and by about 0.3 e at most, in perchlorates, where our DFT code's match a calculation with all the electrons."}, "notes": ["A Bader charge is not an oxidation state: in a salt it's usually smaller, and in an alloy it also counts how the atoms share the space.", "Our own script averages the atoms' charges, and gives any maximum of the density on a bond between two like atoms of a non-metal or metalloid to those atoms.", "The remaining notes are on the crystal's structure and ground state.", "r²SCAN can choose the wrong magnetic order, or give one to a crystal that really has none."], "caution": "The crystal's structure or ground state is in some doubt; see the notes after the results.", "structure": {"cell": {"a": 6.003, "c": 5.28}, "sites": [["Rb", "2d", "1/3", "2/3", 0.2379], ["Cr", "1a", 0, 0, 0], ["Ag", "1b", 0, 0, 0.5], ["H", "6i", 0.1347, 0.8653, 0.7995]], "relaxed_in": "r²SCAN", "starting_structure": "a calculated one, made by putting other elements into a structure from the Materials Project or the Crystallography Open Database and relaxing it with the learned potential PET-OMat"}, "values": {"mean_charges_e": {"Rb": 0.82, "Cr": 1.2, "Ag": 0.23, "H": -0.51}, "mean_basin_volumes_Å3": {"Rb": 29.8, "Cr": 10.9, "Ag": 22.8, "H": 11.9}}, "ground_state": {"method": "r²SCAN", "program": "our DFT code", "energy_above_hull_meV_per_atom": 47, "magnetic_order": "antiferromagnetic"}, "notes_on_the_results": {"notes": ["The remaining notes are on the crystal's structure and ground state.", "Without a U, the gap in r²SCAN of a compound with moments on an open d shell can be several times too narrow."]}, "run_times": {"this_property": ["Our DFT code, r²SCAN single point with Bader charges (20 atoms, 126 k-points, spin-polarised): 29 s on 16 vCPUs (Intel Xeon)."]}}